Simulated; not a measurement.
{"formula": "Mn2Pd9Cu", "space_group": "P4/mmm", "property": "orbital make-up of the electronic states", "method": {"name": "r²SCAN, with Löwdin's projections of the states", "program": "our DFT code", "known_error": "In our tests on 61 crystals, our DFT code and VASP agreed within 0.05 eV on a centre and 1 point on a share nine times in ten, but another choice of orbitals often changes a share by 10 to 60% of itself, and typically moves a centre by 0.1 eV, or by 0.3 for an early metal's d and 0.7 for a metal's p."}, "notes": ["Our DFT code projects the states on free atoms' orbitals, made orthogonal by Löwdin's method, and our own script averages over energy, so counts and shares are approximate.", "A shell's centre is the mean energy of the middle 80% of its filled states, over all its element's atoms, and its marks are the means around their 10% and 90% points. Its count includes its share of the bonds, so a formally empty shell has one too.", "Energies are from the Fermi level, and states are counted down to −12 eV. A shell may have gaps between its marks, so its centre is a mean and needn't be a level. Weight in a distant band can pull a mark far out, and the centre too.", "Densities of states are of both spins, and are converged to about 5%, except beside narrow peaks and in dips. Those at the Fermi level are averaged over about 0.1 eV, so beside a steep edge they take in its tail.", "The rest of the states lies in shells that aren't named, such as most elements' outer s, or in no orbital, as between the atoms. Most metals' empty p shells aren't projected on, so their neighbours' counts and shares take in part of that weight.", "The remaining notes are on the crystal's structure and ground state.", "r²SCAN can give a metal moments that are too large, or that the real one lacks, and can choose the wrong order."], "caution": "The crystal's structure or ground state is in some doubt; see the notes after the results.", "structure": {"cell": {"a": 3.889, "c": 11.599}, "sites": [["Mn", "2g", 0, 0, 0.3311], ["Pd", "1c", 0.5, 0.5, 0], ["Pd", "2e", 0, 0.5, 0.5], ["Pd", "2h", 0.5, 0.5, 0.3318], ["Pd", "4i", 0, 0.5, 0.1634], ["Cu", "1a", 0, 0, 0]], "relaxed_in": "r²SCAN", "starting_structure": "a calculated one from the Alexandria database"}, "values": {"filled_shells": {"Mn 3d": {"electrons_per_atom": 5.4, "centre_eV": -2.92, "lower_mark_eV": -4.7, "upper_mark_eV": -1.1}, "Pd 4d": {"electrons_per_atom": 9.4, "centre_eV": -2.69, "lower_mark_eV": -4.7, "upper_mark_eV": -0.7}, "Cu 3d": {"electrons_per_atom": 9.8, "centre_eV": -2.13, "lower_mark_eV": -3.7, "upper_mark_eV": -0.9}}, "states_at_the_fermi_level_per_eV_per_atom": 0.87, "mean_states_per_eV_per_atom_in_ranges_from_the_fermi_level": {"−1.5 to 0 eV": 1.54, "−0.3 to 0 eV": 0.95, "0 to 0.3 eV": 0.71, "0 to 1.5 eV": 0.35}, "shares_at_the_fermi_level_percent": {"Pd 4d": 84, "Mn 3d": 3, "Cu 3d": 1, "the rest": 12}, "states_at_the_fermi_level_per_eV_per_atom_of_its_element": {"Mn 3d": 0.15, "Pd 4d": 0.97, "Cu 3d": 0.15}}, "ground_state": {"method": "r²SCAN", "program": "our DFT code", "energy_above_hull_meV_per_atom": 12, "magnetic_order": "antiferromagnetic", "kind_of_order_is_decided_in_this_method": false}, "notes_on_the_results": {"notes": ["Within 1.5 eV of the Fermi level the density of states, per eV and atom and averaged over about 0.1 eV, is highest (2.32) at −0.85 eV. Within 1.5 eV of the Fermi level it is lowest (0.17) at the upper end of that range.", "The remaining notes are on the crystal's structure and ground state.", "The magnetic order is undecided, since the lowest states are too close to rank with confidence."]}, "run_times": {"this_property": ["Our DFT code, r²SCAN single point with density of states (24 atoms, 243 k-points, 867-point k-mesh for the density of states, spin-polarised): 2.6 min on 16 vCPUs (AMD EPYC)."]}}